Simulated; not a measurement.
{"formula": "Nb15MoO40F", "space_group": "C2", "property": "Bader charges", "method": {"name": "r²SCAN, with Bader's analysis of the density", "program": "our DFT code", "known_error": "In our tests on over 100 crystals, our DFT code's and VASP's mean charges of an element differed by 0.01 e in the median, and by about 0.3 e at most, in perchlorates, where our DFT code's match a calculation with all the electrons."}, "notes": ["Sites are numbered by element in the order of the structure's list, and are given only where an element's atoms differ by 0.05 e or more.", "A Bader charge is not an oxidation state: in a salt it's usually smaller, and in an alloy it also counts how the atoms share the space.", "Our own script averages the atoms' charges, and gives any maximum of the density on a bond between two like atoms of a non-metal or metalloid to those atoms.", "The remaining notes are on the crystal's structure and ground state.", "The gap in r²SCAN is typically 20 to 30% too narrow, by our tests."], "structure": {"cell": {"a": 22.294, "b": 3.861, "c": 20.269, "beta": 114.35}, "sites": [["Nb", "2a", 0, 0, 0], ["Nb", "4c", 0.0051, 0.004, 0.2713], ["Nb", "4c", 0.0984, 0.5077, 0.6873], ["Nb", "4c", 0.13, 1.0041, 0.9217], ["Nb", "4c", 0.1355, 0.9523, 0.1935], ["Nb", "4c", 0.1403, 0.9916, 0.4652], ["Nb", "4c", 0.2288, 0.4969, 0.6109], ["Nb", "4c", 0.2349, 0.5021, 0.8834], ["Mo", "2b", 0, 0.2497, 0.5], ["O", "4c", 0.0117, 0.5027, 0.7174], ["O", "4c", 0.0187, 0.501, 0.5783], ["O", "4c", 0.0663, 1.0018, 0.8246], ["O", "4c", 0.0661, 0.9899, 0.0968], ["O", "4c", 0.0697, -0.0025, 0.2388], ["O", "4c", 0.0683, 1.005, 0.9628], ["O", "4c", 0.0708, 1.0021, 0.5128], ["O", "4c", 0.0711, 0.9989, 0.3762], ["O", "4c", 0.0733, 1.0035, 0.6859], ["O", "4c", 0.1376, 0.4866, 0.199], ["O", "4c", 0.1492, 0.5025, 0.9173], ["O", "4c", 0.1513, 0.4982, 0.4935], ["O", "4c", 0.1549, 0.502, 0.6414], ["O", "4c", 0.1578, 0.5026, 0.7801], ["O", "4c", 0.2043, 1.0021, 0.0218], ["O", "4c", 0.2063, -0.0043, 0.1589], ["O", "4c", 0.2079, 0.993, 0.2985], ["O", "4c", 0.2083, 1.001, 0.4354], ["O", "4c", 0.2112, 0.9984, 0.584], ["O", "4c", 0.2108, 1.0022, 0.8857], ["F", "2a", 0, 0.4992, 0]], "relaxed_in": "r²SCAN", "starting_structure": "a calculated one from the Materials Project"}, "values": {"mean_charges_e": {"Nb": 2.91, "Mo": 2.77, "O": -1.14, "F": -0.71}, "charges_of_unlike_sites_e": {"Nb1": 3.0, "Nb2": 2.91, "Nb3": 2.87, "Nb4": 2.93, "Nb5": 2.95, "Nb6": 2.89, "Nb7": 2.9, "Nb8": 2.89, "O1": -1.22, "O2": -1.04, "O3": -1.13, "O4": -1.13, "O5": -1.1, "O6": -1.13, "O7": -1.06, "O8": -1.12, "O9": -1.24, "O10": -1.09, "O11": -1.22, "O12": -1.23, "O13": -1.13, "O14": -1.1, "O15": -1.12, "O16": -1.12, "O17": -1.09, "O18": -1.13, "O19": -1.23, "O20": -1.23}, "mean_basin_volumes_Å3": {"Nb": 9.3, "Mo": 10.4, "O": 15.2, "F": 13.2}}, "ground_state": {"method": "r²SCAN", "program": "our DFT code", "energy_above_hull_meV_per_atom": 16, "magnetic_order": "none"}, "notes_on_the_results": {"notes": ["The basins leave out 3% of the cell, where the density is under 0.001 electrons per bohr³."]}, "run_times": {"this_property": ["Our DFT code, r²SCAN single point with Bader charges (57 atoms, 60 k-points): 87 s on 16 vCPUs (AMD EPYC)."]}}